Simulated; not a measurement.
{"formula": "Cs3Pm2BiSe6", "space_group": "C2/m", "property": "effective masses", "method": {"name": "r²SCAN+rVV10 without spin–orbit coupling or phonons, as the bare bands' conductivity masses, averaged over each edge's carriers at 300 K", "program": "Our DFT code and BoltzTraP2 26.3.1", "known_error": "Without spin–orbit coupling, masses in compounds of Tl, Pb, Bi, Po or At can be far off, and in our tests on two lead chalcogenides were about four times the measured ones or more."}, "notes": ["A carrier's mass is the harmonic mean over directions.", "The distance to the next band is the least at one k-point, among the states within 0.1 eV of the edge.", "Spin–orbit coupling on its heavy atoms can change the masses markedly.", "Real 4f levels, which are left out, can lie within the gap, and then take the place of a band edge.", "Coordinates of k are in the reciprocal axes of the conventional cell.", "The remaining notes are on the crystal's structure and ground state.", "Pm is calculated as trivalent, with its 4f electrons held in the core, so their moment and levels are left out. Its PAW file is pslibrary's, regenerated with an added f projector that was set by agreement with VASP.", "Without spin–orbit coupling, the gap in r²SCAN+rVV10 of a compound of Pb, Bi or Po can be far wider than the real one, as it is in PbTe and Bi₂Te₃.", "With spin–orbit coupling a gap in r²SCAN+rVV10 is usually too narrow, so it needn't be nearer the real one than the gap without.", "The ground state's values with spin–orbit coupling are our DFT code's without it, plus the changes that VASP finds in r²SCAN, since our DFT code can't add it with our PAW files that hold 4f electrons in the core."], "caution": "The crystal's structure or ground state is in some doubt; see the notes after the results.", "values": {"electron_mass_mₑ": 0.61, "electron_masses_by_direction_mₑ": {"at 6° from the normal to the ab plane": 0.55, "along b": 0.62, "at 6° from a": 0.67}, "electron_density_of_states_mass_mₑ": 1.3, "effective_density_of_conduction_states_at_300_K_per_cm3": 3.7e+19, "conduction_bottom_at": "zone-boundary point k = (0, 1, 0)", "distance_to_the_next_conduction_band_eV": 0.35, "hole_mass_mₑ": 1.5, "hole_masses_by_direction_mₑ": {"along b": 1.1, "at 5° from a": 1.1, "at 5° from the normal to the ab plane": 7.3}, "hole_density_of_states_mass_mₑ": 5.2, "effective_density_of_valence_states_at_300_K_per_cm3": 3e+20, "valence_top_at": "near k = (0.17, 0.31, −0.28)", "distance_to_the_next_valence_band_eV": 0.05}, "structure": {"cell": {"a": 7.483, "b": 12.963, "c": 8.687, "beta": 106.68}, "sites": [["Cs", "2a", 0, 0, 0], ["Cs", "4g", 0, 0.3342, 0], ["Pm", "4h", 0, 0.1668, 0.5], ["Bi", "2d", 0, 0.5, 0.5], ["Se", "4i", 0.2292, 0, 0.6918], ["Se", "8j", 0.2312, 0.3328, 0.6921]], "relaxed_in": "r²SCAN+rVV10", "starting_structure": "a calculated one from the Alexandria database"}, "ground_state": {"method": "r²SCAN+rVV10", "program": "our DFT code", "energy_above_hull_meV_per_atom": 0, "magnetic_order_without_4f_moments": "none"}, "notes_on_the_results": {"notes": ["The remaining notes are on the crystal's structure and ground state.", "The ground state's band edges weren't searched for again with spin–orbit coupling, so its gap with that may be too wide."]}, "run_times": {"this_property": ["Our DFT code, r²SCAN+rVV10 single point with band energies, 6 runs (12 atoms, 3×3×3 k-mesh): from 11 s (bands at 259 k-points) to 43 s (bands at 283 k-points) on 16 vCPUs, summing to 2.6 min.", "Our DFT code, r²SCAN+rVV10 single point with band energies (12 atoms, 3×3×3 k-mesh, bands at 1 k-point): 18 s on 4 vCPUs (Intel Xeon).", "BoltzTraP2, band interpolation and Boltzmann transport (12 atoms, 7 bands, 599 irreducible k-points): 40 s on 4 vCPUs (AMD EPYC).", "Together these used 45 vCPU-minutes."]}}